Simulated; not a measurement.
{"formula": "PrCdGa", "space_group": "P-62m", "property": "optical response and colour of a metal", "method": {"name": "r²SCAN", "program": "our DFT code", "known_error": "In our tests on 21 metals, its reflectance near 633 nm missed the measured one by 4 percentage points in the median, but by 19 to 28 in copper, TiN and AuAl₂, and in an earlier test by 38 in VN."}, "notes": ["The spectrum is that of independent particles, without local fields or spin–orbit coupling. The free electrons' damping isn't calculated, but taken as 0.1 eV. The transitions between bands are smeared by 0.1 eV, and their lifetimes, which would smooth peaks and dips, are left out.", "A reflectance is a flat surface's at normal incidence, and the colour is that of its mirror reflection in daylight. They and ε are means over polarisations. The film is free-standing and has that mean ε, and the sunlight is AM1.5G. The sphere is far smaller than the wavelength, and a value for a range is a mean over photon energy. The dip is the lowest clear local minimum from 390 to 750 nm, and its place is only rough.", "The 4f electrons of Pr are held in the core, so every transition from or to them is missing.", "The remaining notes are on the crystal's structure and ground state.", "Pr is calculated as trivalent, with its 4f electrons held in the core, so their moment and levels are left out. Its PAW file is pslibrary's, regenerated with an added f projector that was set by agreement with VASP."], "caution": "Some of these results are doubtful; see the notes after them.", "structure": {"cell": {"a": 7.445, "c": 4.517}, "sites": [["Pr", "3f", 0.4201, 0, 0], ["Cd", "3g", 0.7533, 0, 0.5], ["Ga", "1a", 0, 0, 0], ["Ga", "2d", "1/3", "2/3", 0.5]], "relaxed_in": "r²SCAN", "starting_structure": "a calculated one from the Materials Project"}, "values": {"unscreened_plasma_energy_of_free_electrons_eV": null, "polarisation_of_plasmon_and_onset": "none, as they are those of the mean ε", "lowest_plasmon_eV": null, "interband_onset_eV": null, "reflectance_percent": {"450 nm": 59, "550 nm": 60, "633 nm": 55, "650 nm": 55}, "permittivity_at_633_nm": {"ε1": 7.7, "ε2": 28}, "dip_in_reflectance": {"wavelength_nm": 720, "reflectance_percent": 54}, "interband_ε2": {"0.5 eV": 28, "0.75 eV": 38, "1 eV": 40, "1.25 eV": 37, "1.5 eV": 30, "2 eV": 29, "3 eV": 15, "5 eV": 7.8}, "colour_CIELAB": {"L*": 81, "a*": -2, "b*": 1, "C*": 3}, "sunlight_absorbed_by_an_opaque_piece_percent": 42, "daylight_through_a_10_nm_film_percent": 15, "width_of_hyperbolic_range_eV": 0.0, "absorption_of_a_small_sphere_in_water_um2_per_um3": {"400 to 700 nm": 12, "700 to 1350 nm": 3.8}, "mean_interband_ε2_from_800_to_2500_nm": 36}, "ground_state": {"method": "r²SCAN", "program": "our DFT code", "energy_above_hull_meV_per_atom": 9, "magnetic_order_without_4f_moments": "none"}, "notes_on_the_results": {"notes": ["In this method it is a semimetal, whose few free carriers depend on how the Fermi level is smeared. Their plasma energy comes out about 1.4 eV (1.0 across c and 2.0 along c), which is too rough to count as a value, and the plasmon gets none either.", "Up to 8 eV, the mean ε₂ of the transitions between bands has a local peak of 40 at 0.9 eV. It is already over 1 at 0.3 eV, the lowest energy that is looked at, so no onset is given.", "At 633 nm, depending on the polarisation, it reflects 57% across c and 53% along c, a contrast of 3 points by the unrounded values.", "The absorption of a small sphere of it in water has no strong, clear peak between 0.5 and 5 eV, but rises to 69 μm² per μm³ by 5 eV. The sphere's plasmon needs ε₁ near −3.5 and a small ε₂."]}, "run_times": {"this_property": ["Our DFT code, r²SCAN single point with independent-particle optics (9 atoms, 360 k-points, 76 empty bands): 50 min on 4 vCPUs (AMD EPYC)."]}}